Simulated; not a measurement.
{"formula": "Ba6IrPdAg2", "space_group": "R3", "property": "Bader charges", "method": {"name": "r²SCAN, with Bader's analysis of the density", "program": "our DFT code", "known_error": "In our tests on over 100 crystals, our DFT code's and VASP's mean charges of an element differed by 0.01 e in the median, and by about 0.3 e at most, in perchlorates, where our DFT code's match a calculation with all the electrons."}, "notes": ["A Bader charge is not an oxidation state: in a salt it's usually smaller, and in an alloy it also counts how the atoms share the space.", "Our own script averages the atoms' charges, and gives any maximum of the density on a bond between two like atoms of a non-metal or metalloid to those atoms.", "Electrons between the atoms, as in an electride, count as an atom's unless the density has a maximum there.", "The values leave out spin–orbit coupling."], "structure": {"cell": {"a": 8.149, "c": 22.068}, "sites": [["Ba", "9b", 0.0043, 0.3822, 0], ["Ba", "9b", 0.0542, 0.7062, 0.8377], ["Ir", "3a", 0, 0, 0.2566], ["Pd", "3a", 0, 0, 0.7554], ["Ag", "3a", 0, 0, 0.0609], ["Ag", "3a", 0, 0, 0.5639]], "relaxed_in": "r²SCAN", "starting_structure": "a calculated one from the Alexandria database"}, "values": {"mean_charges_e": {"Ba": 1.04, "Ir": -2.0, "Pd": -1.57, "Ag": -1.34}, "mean_basin_volumes_Å3": {"Ba": 37.7, "Ir": 44.8, "Pd": 45.2, "Ag": 53.4}}, "ground_state": {"method": "r²SCAN", "program": "our DFT code", "energy_above_hull_meV_per_atom": 74, "magnetic_order": "none"}, "run_times": {"this_property": ["Our DFT code, r²SCAN single point with Bader charges (10 atoms, 6×6×6 k-mesh): 18 s on 16 vCPUs (AMD EPYC)."]}}